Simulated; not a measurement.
{"series": "Ions by the loss of allyl from M(allyl), in the gas", "what_changes": "the central atom, M", "about": "These values are gathered from the members' own records, and the series may have further members that aren't given here. A pair of members is compared in the methods that have both. The methods disagree on it if two put it in opposite orders, each by more than any stated margin, and it's otherwise too close to tell if one is within that margin. Signs are counted likewise. A percentage is null where the mean size is within the margin. Agreement between methods doesn't show that they're right.", "quantities": [{"quantity": "the threshold at 0 K of dissociative attachment, with the electron on what is lost, in eV", "methods_and_checks": ["A threshold is the least energy that an electron has to bring for the parts at rest, with no barrier or resonance calculated, and a negative one means that the step gives out energy. Single points in PySCF, in a triple-zeta basis with diffuse functions (quadruple zeta for CCSD(T)), on ωB97X-D3(BJ) structures, with a shared spin–orbit shift and, unless the value is vertical, zero-point energy. A member may never have been made. Each ion has the lowest form that any start reached. Other isomers weren't searched for, and may lie lower. Thresholds of attachment aren't checked against measurements."], "members": [{"member": "e⁻ + Li(allyl) → Li + allyl⁻", "ωB97M-V": 1.74, "PBE0-D3(BJ)": 1.61, "r²SCAN-D4": 1.63, "B2GP-PLYP-D3(BJ)": 1.66, "CCSD(T)": 1.68}, {"member": "e⁻ + Mg(allyl) → Mg + allyl⁻", "ωB97M-V": -0.11, "PBE0-D3(BJ)": 0.24, "r²SCAN-D4": 0.43, "B2GP-PLYP-D3(BJ)": 0.12, "CCSD(T)": 0.1}, {"member": "e⁻ + Ca(allyl) → Ca + allyl⁻", "ωB97M-V": 0.93, "PBE0-D3(BJ)": 1.23, "r²SCAN-D4": 1.48, "B2GP-PLYP-D3(BJ)": 1.0, "CCSD(T)": 1.06}, {"member": "e⁻ + Sr(allyl) → Sr + allyl⁻", "ωB97M-V": 0.96, "PBE0-D3(BJ)": 1.23, "r²SCAN-D4": 1.44, "B2GP-PLYP-D3(BJ)": 1.09, "CCSD(T)": 1.02}, {"member": "e⁻ + Mo(allyl) → Mo + allyl⁻", "ωB97M-V": 1.28, "PBE0-D3(BJ)": 1.32, "r²SCAN-D4": 1.24, "B2GP-PLYP-D3(BJ)": 1.54, "CCSD(T)": 1.35}, {"member": "e⁻ + Mn(allyl) → Mn + allyl⁻", "ωB97M-V": 0.38, "PBE0-D3(BJ)": 0.88, "r²SCAN-D4": 1.2, "B2GP-PLYP-D3(BJ)": 0.49, "CCSD(T)": 0.63}, {"member": "e⁻ + Fe(allyl) → Fe + allyl⁻", "note": "The methods disagree on the spin of Fe(allyl): the quartet is lower in ωB97M-V, by up to 0.06 eV. The relaxed Fe(allyl) is taken as the sextet in every method.", "ωB97M-V": 0.6, "PBE0-D3(BJ)": 1.04, "r²SCAN-D4": 1.36, "B2GP-PLYP-D3(BJ)": 0.65, "CCSD(T)": 0.85}, {"member": "e⁻ + Ru(allyl) → Ru + allyl⁻", "note": "One determinant may give only part of the spin–orbit lowering of the free Ru, so thresholds that produce it may be too high.", "ωB97M-V": 2.29, "PBE0-D3(BJ)": 2.2, "r²SCAN-D4": 2.32, "B2GP-PLYP-D3(BJ)": 2.41, "CCSD(T)": 2.35}, {"member": "e⁻ + Co(allyl) → Co + allyl⁻", "ωB97M-V": 1.48, "PBE0-D3(BJ)": 1.33, "r²SCAN-D4": 1.49, "B2GP-PLYP-D3(BJ)": 1.37, "CCSD(T)": 1.69}, {"member": "e⁻ + Rh(allyl) → Rh + allyl⁻", "note": "The doublet of Rh lies too close to its quartet to be sure of its spin. One determinant may give only part of the spin–orbit lowering of the free Rh, so thresholds that produce it may be too high.", "ωB97M-V": 2.56, "PBE0-D3(BJ)": 2.48, "r²SCAN-D4": 2.65, "B2GP-PLYP-D3(BJ)": 2.83, "CCSD(T)": 2.79}, {"member": "e⁻ + Ir(allyl) → Ir + allyl⁻", "note": "ωB97M-V is 0.37 eV from CCSD(T) for this value, so the main value is unsure. The spin–orbit shift, which is only rough for a transition metal's ions, is 0.53 eV for this value.", "ωB97M-V": 2.43, "PBE0-D3(BJ)": 2.6, "r²SCAN-D4": 2.74, "B2GP-PLYP-D3(BJ)": 2.89, "CCSD(T)": 2.8}, {"member": "e⁻ + Ni(allyl) → Ni + allyl⁻", "note": "In r²SCAN-D4, Ni slid away from the electronic state that it started in.", "ωB97M-V": 1.52, "PBE0-D3(BJ)": 1.44, "r²SCAN-D4": 1.72, "B2GP-PLYP-D3(BJ)": 1.45, "CCSD(T)": 1.84}, {"member": "e⁻ + Pd(allyl) → Pd + allyl⁻", "ωB97M-V": 0.97, "PBE0-D3(BJ)": 1.28, "r²SCAN-D4": 1.64, "B2GP-PLYP-D3(BJ)": 1.31, "CCSD(T)": 1.29}, {"member": "e⁻ + Cu(allyl) → Cu + allyl⁻", "ωB97M-V": 1.31, "PBE0-D3(BJ)": 1.26, "r²SCAN-D4": 1.45, "B2GP-PLYP-D3(BJ)": 1.38, "CCSD(T)": 1.47}, {"member": "e⁻ + Ag(allyl) → Ag + allyl⁻", "ωB97M-V": 0.77, "PBE0-D3(BJ)": 0.74, "r²SCAN-D4": 0.82, "B2GP-PLYP-D3(BJ)": 0.83, "CCSD(T)": 0.85}, {"member": "e⁻ + Zn(allyl) → Zn + allyl⁻", "ωB97M-V": -0.46, "PBE0-D3(BJ)": -0.3, "r²SCAN-D4": -0.23, "B2GP-PLYP-D3(BJ)": -0.37, "CCSD(T)": -0.33}, {"member": "e⁻ + Al(allyl) → Al + allyl⁻", "ωB97M-V": 2.26, "PBE0-D3(BJ)": 2.22, "r²SCAN-D4": 2.22, "B2GP-PLYP-D3(BJ)": 2.16, "CCSD(T)": 2.18}, {"member": "e⁻ + Ga(allyl) → Ga + allyl⁻", "ωB97M-V": 1.76, "PBE0-D3(BJ)": 1.83, "r²SCAN-D4": 1.85, "B2GP-PLYP-D3(BJ)": 1.86, "CCSD(T)": 1.8}, {"member": "e⁻ + In(allyl) → In + allyl⁻", "note": "In(allyl) keeps 1 imaginary mode, of up to 70i cm⁻¹, which pushing the atoms that way didn't remove.", "ωB97M-V": 1.39, "PBE0-D3(BJ)": 1.45, "r²SCAN-D4": 1.47, "B2GP-PLYP-D3(BJ)": 1.51, "CCSD(T)": 1.44}, {"member": "e⁻ + Sn(allyl) → Sn + allyl⁻", "note": "One determinant may give only part of the spin–orbit lowering of the free Sn, so thresholds that produce it may be too high.", "ωB97M-V": 1.51, "PBE0-D3(BJ)": 1.65, "r²SCAN-D4": 1.66, "B2GP-PLYP-D3(BJ)": 1.64, "CCSD(T)": 1.57}], "agreement": {"margin": 0.05, "all methods": {"on_each_member's_sign": {"agree": 19, "disagree": 1}, "on_each_pair's_order": {"agree": 151, "disagree": 18, "too_close_to_tell": 21}}, "PBE0-D3(BJ) against ωB97M-V": {"on_each_member's_sign": {"agree": 19, "disagree": 1}, "on_each_pair's_order": {"agree": 169, "disagree": 4, "too_close_to_tell": 17}, "mean_difference": 0.108, "mean_absolute_difference_as_percent_of_the_mean_size": 13.0, "mean_absolute_difference_in_changes_between_members_as_percent_of_their_mean_size": 24.7}, "r²SCAN-D4 against ωB97M-V": {"on_each_member's_sign": {"agree": 19, "disagree": 1}, "on_each_pair's_order": {"agree": 157, "disagree": 11, "too_close_to_tell": 22}, "mean_difference": 0.251, "mean_absolute_difference_as_percent_of_the_mean_size": 20.2, "mean_absolute_difference_in_changes_between_members_as_percent_of_their_mean_size": 34.6}, "B2GP-PLYP-D3(BJ) against ωB97M-V": {"on_each_member's_sign": {"agree": 19, "disagree": 1}, "on_each_pair's_order": {"agree": 173, "disagree": 5, "too_close_to_tell": 12}, "mean_difference": 0.113, "mean_absolute_difference_as_percent_of_the_mean_size": 11.1, "mean_absolute_difference_in_changes_between_members_as_percent_of_their_mean_size": 17.7}, "CCSD(T) against ωB97M-V": {"on_each_member's_sign": {"agree": 19, "disagree": 1}, "on_each_pair's_order": {"agree": 175, "disagree": 1, "too_close_to_tell": 14}, "mean_difference": 0.143, "mean_absolute_difference_as_percent_of_the_mean_size": 11.8, "mean_absolute_difference_in_changes_between_members_as_percent_of_their_mean_size": 15.6}}}, {"quantity": "the threshold at 0 K of dissociative ionisation, in eV", "methods_and_checks": ["A threshold is the least energy that an electron has to bring for the parts at rest, with no barrier or resonance calculated, and a negative one means that the step gives out energy. Single points in PySCF, in a triple-zeta basis with diffuse functions (quadruple zeta for CCSD(T)), on ωB97X-D3(BJ) structures, with a shared spin–orbit shift and, unless the value is vertical, zero-point energy. A member may never have been made. Each ion has the lowest form that any start reached. Other isomers weren't searched for, and may lie lower. The check that follows covers only the members that are marked as within it. On 16 measured thresholds of dissociative ionisation (of halomethanes, three hydrides and three carbonyls), ωB97M-V is off by a mean of 0.25 eV (2.1%), which passes the limit of 3% that was set beforehand, as do its trends."], "members": [{"member": "e⁻ + Li(allyl) → Li⁺ + allyl + 2 e⁻", "ωB97M-V": 7.58, "PBE0-D3(BJ)": 7.58, "r²SCAN-D4": 7.36, "B2GP-PLYP-D3(BJ)": 7.58, "CCSD(T)": 7.53}, {"member": "e⁻ + Mg(allyl) → Mg⁺ + allyl + 2 e⁻", "ωB97M-V": 8.07, "PBE0-D3(BJ)": 8.21, "r²SCAN-D4": 8.15, "B2GP-PLYP-D3(BJ)": 8.13, "CCSD(T)": 8.2}, {"member": "e⁻ + Ca(allyl) → Ca⁺ + allyl + 2 e⁻", "ωB97M-V": 7.56, "PBE0-D3(BJ)": 7.65, "r²SCAN-D4": 7.64, "B2GP-PLYP-D3(BJ)": 7.49, "CCSD(T)": 7.65}, {"member": "e⁻ + Sr(allyl) → Sr⁺ + allyl + 2 e⁻", "ωB97M-V": 7.21, "PBE0-D3(BJ)": 7.25, "r²SCAN-D4": 7.21, "B2GP-PLYP-D3(BJ)": 7.21, "CCSD(T)": 7.18}, {"member": "e⁻ + Mo(allyl) → Mo⁺ + allyl + 2 e⁻", "note": "CCSD(T) is unsure, since its triples move it by 0.65 eV for this value.", "ωB97M-V": 8.68, "PBE0-D3(BJ)": 8.91, "r²SCAN-D4": 9.05, "B2GP-PLYP-D3(BJ)": 8.98, "CCSD(T)": 8.91}, {"member": "e⁻ + Mn(allyl) → Mn⁺ + allyl + 2 e⁻", "ωB97M-V": 8.43, "PBE0-D3(BJ)": 8.41, "r²SCAN-D4": 8.5, "B2GP-PLYP-D3(BJ)": 8.32, "CCSD(T)": 8.51}, {"member": "e⁻ + Fe(allyl) → Fe⁺ + allyl + 2 e⁻", "note": "The methods disagree on the spin of Fe(allyl): the quartet is lower in ωB97M-V, by up to 0.06 eV. The relaxed Fe(allyl) is taken as the sextet in every method. The methods disagree on the spin of Fe⁺: the quartet is lower in ωB97M-V, by up to 0.13 eV. The relaxed Fe⁺ is taken as the sextet in every method.", "ωB97M-V": 9.16, "PBE0-D3(BJ)": 9.1, "r²SCAN-D4": 9.44, "B2GP-PLYP-D3(BJ)": 8.91, "CCSD(T)": 9.2}, {"member": "e⁻ + Ru(allyl) → Ru⁺ + allyl + 2 e⁻", "note": "ωB97M-V is 0.38 eV from CCSD(T) for this value, so the main value is unsure. CCSD(T) is unsure, since its triples move it by 0.77 eV for this value. Its own record has more doubts.", "ωB97M-V": 9.66, "PBE0-D3(BJ)": 9.91, "r²SCAN-D4": 10.17, "B2GP-PLYP-D3(BJ)": 10.03, "CCSD(T)": 10.04}, {"member": "e⁻ + Co(allyl) → Co⁺ + allyl + 2 e⁻", "ωB97M-V": 9.21, "PBE0-D3(BJ)": 9.35, "r²SCAN-D4": 9.8, "B2GP-PLYP-D3(BJ)": 9.25, "CCSD(T)": 9.56}, {"member": "e⁻ + Rh(allyl) → Rh⁺ + allyl + 2 e⁻", "note": "ωB97M-V is 0.55 eV from CCSD(T) for this value, so the main value is unsure. CCSD(T) is unsure, since its triples move it by 0.84 eV for this value. Its own record has more doubts.", "ωB97M-V": 10.16, "PBE0-D3(BJ)": 10.41, "r²SCAN-D4": 10.7, "B2GP-PLYP-D3(BJ)": 10.69, "CCSD(T)": 10.71}, {"member": "e⁻ + Ir(allyl) → Ir⁺ + allyl + 2 e⁻", "note": "The methods disagree on the spin of Ir⁺: the triplet is lower in ωB97M-V, by up to 0.13 eV. The relaxed Ir⁺ is taken as the quintet in every method. CCSD(T) is unsure, since its triples move it by 0.81 eV for this value. Its own record has more doubts.", "ωB97M-V": 11.77, "PBE0-D3(BJ)": 11.86, "r²SCAN-D4": 11.92, "B2GP-PLYP-D3(BJ)": 12.17, "CCSD(T)": 11.94}, {"member": "e⁻ + Ni(allyl) → Ni⁺ + allyl + 2 e⁻", "note": "ωB97M-V is 0.39 eV from CCSD(T) for this value, so the main value is unsure. CCSD(T) is unsure, since its triples move it by 0.67 eV for this value.", "ωB97M-V": 9.51, "PBE0-D3(BJ)": 9.67, "r²SCAN-D4": 10.34, "B2GP-PLYP-D3(BJ)": 9.56, "CCSD(T)": 9.9}, {"member": "e⁻ + Pd(allyl) → Pd⁺ + allyl + 2 e⁻", "ωB97M-V": 9.74, "PBE0-D3(BJ)": 9.97, "r²SCAN-D4": 10.3, "B2GP-PLYP-D3(BJ)": 10.09, "CCSD(T)": 9.99}, {"member": "e⁻ + Cu(allyl) → Cu⁺ + allyl + 2 e⁻", "ωB97M-V": 9.49, "PBE0-D3(BJ)": 9.66, "r²SCAN-D4": 10.07, "B2GP-PLYP-D3(BJ)": 9.67, "CCSD(T)": 9.69}, {"member": "e⁻ + Ag(allyl) → Ag⁺ + allyl + 2 e⁻", "note": "ωB97M-V is 0.36 eV from CCSD(T) for this value, so the main value is unsure.", "ωB97M-V": 8.52, "PBE0-D3(BJ)": 8.77, "r²SCAN-D4": 8.95, "B2GP-PLYP-D3(BJ)": 8.85, "CCSD(T)": 8.88}, {"member": "e⁻ + Zn(allyl) → Zn⁺ + allyl + 2 e⁻", "ωB97M-V": 9.46, "PBE0-D3(BJ)": 9.4, "r²SCAN-D4": 9.53, "B2GP-PLYP-D3(BJ)": 9.38, "CCSD(T)": 9.53}, {"member": "e⁻ + Al(allyl) → Al⁺ + allyl + 2 e⁻", "ωB97M-V": 8.41, "PBE0-D3(BJ)": 8.71, "r²SCAN-D4": 8.72, "B2GP-PLYP-D3(BJ)": 8.51, "CCSD(T)": 8.62}, {"member": "e⁻ + Ga(allyl) → Ga⁺ + allyl + 2 e⁻", "ωB97M-V": 8.16, "PBE0-D3(BJ)": 8.27, "r²SCAN-D4": 8.35, "B2GP-PLYP-D3(BJ)": 8.27, "CCSD(T)": 8.25}, {"member": "e⁻ + In(allyl) → In⁺ + allyl + 2 e⁻", "note": "In(allyl) keeps 1 imaginary mode, of up to 70i cm⁻¹, which pushing the atoms that way didn't remove.", "ωB97M-V": 7.64, "PBE0-D3(BJ)": 7.67, "r²SCAN-D4": 7.72, "B2GP-PLYP-D3(BJ)": 7.71, "CCSD(T)": 7.67}, {"member": "e⁻ + Sn(allyl) → Sn⁺ + allyl + 2 e⁻", "ωB97M-V": 9.04, "PBE0-D3(BJ)": 9.2, "r²SCAN-D4": 9.26, "B2GP-PLYP-D3(BJ)": 9.17, "CCSD(T)": 9.17}], "agreement": {"margin": 0.05, "all methods": {"on_each_member's_sign": {"agree": 20, "disagree": 0}, "on_each_pair's_order": {"agree": 174, "disagree": 6, "too_close_to_tell": 10}}, "PBE0-D3(BJ) against ωB97M-V": {"on_each_member's_sign": {"agree": 20, "disagree": 0}, "on_each_pair's_order": {"agree": 181, "disagree": 1, "too_close_to_tell": 8}, "mean_difference": 0.125, "mean_absolute_difference_as_percent_of_the_mean_size": 1.6, "mean_absolute_difference_in_changes_between_members_as_percent_of_their_mean_size": 10.6}, "r²SCAN-D4 against ωB97M-V": {"on_each_member's_sign": {"agree": 20, "disagree": 0}, "on_each_pair's_order": {"agree": 181, "disagree": 2, "too_close_to_tell": 7}, "mean_difference": 0.286, "mean_absolute_difference_as_percent_of_the_mean_size": 3.5, "mean_absolute_difference_in_changes_between_members_as_percent_of_their_mean_size": 24.6}, "B2GP-PLYP-D3(BJ) against ωB97M-V": {"on_each_member's_sign": {"agree": 20, "disagree": 0}, "on_each_pair's_order": {"agree": 181, "disagree": 2, "too_close_to_tell": 7}, "mean_difference": 0.126, "mean_absolute_difference_as_percent_of_the_mean_size": 2.0, "mean_absolute_difference_in_changes_between_members_as_percent_of_their_mean_size": 18.9}, "CCSD(T) against ωB97M-V": {"on_each_member's_sign": {"agree": 20, "disagree": 0}, "on_each_pair's_order": {"agree": 178, "disagree": 0, "too_close_to_tell": 12}, "mean_difference": 0.183, "mean_absolute_difference_as_percent_of_the_mean_size": 2.2, "mean_absolute_difference_in_changes_between_members_as_percent_of_their_mean_size": 14.9}}}, {"quantity": "the threshold at 0 K of dissociative attachment, with the electron on what remains, in eV", "methods_and_checks": ["A threshold is the least energy that an electron has to bring for the parts at rest, with no barrier or resonance calculated, and a negative one means that the step gives out energy. Single points in PySCF, in a triple-zeta basis with diffuse functions (quadruple zeta for CCSD(T)), on ωB97X-D3(BJ) structures, with a shared spin–orbit shift and, unless the value is vertical, zero-point energy. A member may never have been made. Each ion has the lowest form that any start reached. Other isomers weren't searched for, and may lie lower. Thresholds of attachment aren't checked against measurements."], "members": [{"member": "e⁻ + Li(allyl) → Li⁻ + allyl", "ωB97M-V": 1.75, "PBE0-D3(BJ)": 1.52, "r²SCAN-D4": 1.53, "B2GP-PLYP-D3(BJ)": 1.69, "CCSD(T)": 1.54}, {"member": "e⁻ + Mo(allyl) → Mo⁻ + allyl", "ωB97M-V": 1.15, "PBE0-D3(BJ)": 1.37, "r²SCAN-D4": 1.25, "B2GP-PLYP-D3(BJ)": 1.44, "CCSD(T)": 1.12}, {"member": "e⁻ + Fe(allyl) → Fe⁻ + allyl", "note": "The methods disagree on the spin of Fe(allyl): the quartet is lower in ωB97M-V, by up to 0.06 eV. The relaxed Fe(allyl) is taken as the sextet in every method. ωB97M-V is 0.43 eV from CCSD(T) for this value, so the main value is unsure.", "ωB97M-V": 0.98, "PBE0-D3(BJ)": 1.21, "r²SCAN-D4": 1.23, "B2GP-PLYP-D3(BJ)": 1.05, "CCSD(T)": 1.4}, {"member": "e⁻ + Ru(allyl) → Ru⁻ + allyl", "note": "One determinant may give only part of the spin–orbit lowering of the free Ru⁻, so thresholds that produce it may be too high.", "ωB97M-V": 1.83, "PBE0-D3(BJ)": 1.82, "r²SCAN-D4": 1.82, "B2GP-PLYP-D3(BJ)": 2.01, "CCSD(T)": 1.8}, {"member": "e⁻ + Co(allyl) → Co⁻ + allyl", "ωB97M-V": 0.97, "PBE0-D3(BJ)": 0.86, "r²SCAN-D4": 0.91, "B2GP-PLYP-D3(BJ)": 0.97, "CCSD(T)": 1.1}, {"member": "e⁻ + Rh(allyl) → Rh⁻ + allyl", "note": "One determinant may give only part of the spin–orbit lowering of the free Rh⁻, so thresholds that produce it may be too high.", "ωB97M-V": 2.05, "PBE0-D3(BJ)": 1.97, "r²SCAN-D4": 1.98, "B2GP-PLYP-D3(BJ)": 2.32, "CCSD(T)": 2.13}, {"member": "e⁻ + Ir(allyl) → Ir⁻ + allyl", "note": "The spin–orbit shift, which is only rough for a transition metal's ions, is 0.31 eV for this value.", "ωB97M-V": 1.52, "PBE0-D3(BJ)": 1.59, "r²SCAN-D4": 1.48, "B2GP-PLYP-D3(BJ)": 1.86, "CCSD(T)": 1.62}, {"member": "e⁻ + Ni(allyl) → Ni⁻ + allyl", "ωB97M-V": 0.95, "PBE0-D3(BJ)": 0.84, "r²SCAN-D4": 1.08, "B2GP-PLYP-D3(BJ)": 0.92, "CCSD(T)": 1.13}, {"member": "e⁻ + Pd(allyl) → Pd⁻ + allyl", "ωB97M-V": 1.26, "PBE0-D3(BJ)": 1.11, "r²SCAN-D4": 1.2, "B2GP-PLYP-D3(BJ)": 1.32, "CCSD(T)": 1.22}, {"member": "e⁻ + Cu(allyl) → Cu⁻ + allyl", "ωB97M-V": 0.7, "PBE0-D3(BJ)": 0.58, "r²SCAN-D4": 0.55, "B2GP-PLYP-D3(BJ)": 0.78, "CCSD(T)": 0.71}, {"member": "e⁻ + Ag(allyl) → Ag⁻ + allyl", "ωB97M-V": 0.17, "PBE0-D3(BJ)": 0.02, "r²SCAN-D4": -0.06, "B2GP-PLYP-D3(BJ)": 0.15, "CCSD(T)": 0.05}, {"member": "e⁻ + Al(allyl) → Al⁻ + allyl", "ωB97M-V": 2.43, "PBE0-D3(BJ)": 2.12, "r²SCAN-D4": 1.97, "B2GP-PLYP-D3(BJ)": 2.33, "CCSD(T)": 2.22}, {"member": "e⁻ + Ga(allyl) → Ga⁻ + allyl", "note": "One determinant may give only part of the spin–orbit lowering of the free Ga⁻, so thresholds that produce it may be too high.", "ωB97M-V": 2.07, "PBE0-D3(BJ)": 1.9, "r²SCAN-D4": 1.76, "B2GP-PLYP-D3(BJ)": 2.15, "CCSD(T)": 2.02}, {"member": "e⁻ + In(allyl) → In⁻ + allyl", "note": "In(allyl) keeps 1 imaginary mode, of up to 70i cm⁻¹, which pushing the atoms that way didn't remove. One determinant may give only part of the spin–orbit lowering of the free In⁻, so thresholds that produce it may be too high.", "ωB97M-V": 1.64, "PBE0-D3(BJ)": 1.47, "r²SCAN-D4": 1.36, "B2GP-PLYP-D3(BJ)": 1.75, "CCSD(T)": 1.61}, {"member": "e⁻ + Sn(allyl) → Sn⁻ + allyl", "ωB97M-V": 0.89, "PBE0-D3(BJ)": 0.8, "r²SCAN-D4": 0.64, "B2GP-PLYP-D3(BJ)": 0.98, "CCSD(T)": 0.8}], "agreement": {"margin": 0.05, "all methods": {"on_each_member's_sign": {"agree": 14, "disagree": 1}, "on_each_pair's_order": {"agree": 89, "disagree": 8, "too_close_to_tell": 8}}, "PBE0-D3(BJ) against ωB97M-V": {"on_each_member's_sign": {"agree": 14, "disagree": 0, "too_close_to_tell": 1}, "on_each_pair's_order": {"agree": 95, "disagree": 4, "too_close_to_tell": 6}, "mean_difference": -0.0787, "mean_absolute_difference_as_percent_of_the_mean_size": 10.9, "mean_absolute_difference_in_changes_between_members_as_percent_of_their_mean_size": 23.2}, "r²SCAN-D4 against ωB97M-V": {"on_each_member's_sign": {"agree": 14, "disagree": 1}, "on_each_pair's_order": {"agree": 94, "disagree": 2, "too_close_to_tell": 9}, "mean_difference": -0.111, "mean_absolute_difference_as_percent_of_the_mean_size": 12.9, "mean_absolute_difference_in_changes_between_members_as_percent_of_their_mean_size": 30.6}, "B2GP-PLYP-D3(BJ) against ωB97M-V": {"on_each_member's_sign": {"agree": 15, "disagree": 0}, "on_each_pair's_order": {"agree": 94, "disagree": 5, "too_close_to_tell": 6}, "mean_difference": 0.0907, "mean_absolute_difference_as_percent_of_the_mean_size": 8.7, "mean_absolute_difference_in_changes_between_members_as_percent_of_their_mean_size": 21.1}, "CCSD(T) against ωB97M-V": {"on_each_member's_sign": {"agree": 14, "disagree": 0, "too_close_to_tell": 1}, "on_each_pair's_order": {"agree": 94, "disagree": 4, "too_close_to_tell": 7}, "mean_difference": 0.00733, "mean_absolute_difference_as_percent_of_the_mean_size": 8.5, "mean_absolute_difference_in_changes_between_members_as_percent_of_their_mean_size": 24.7}}}]}